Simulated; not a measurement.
{"formula": "Cs2TlZn2F7", "space_group": "I4/mmm", "property": "spin–orbit splittings at the band edges", "method": {"name": "r²SCAN with spin–orbit coupling", "program": "dft", "known_error": "In our tests on 11 semiconductors with no atom heavier than tellurium, r²SCAN's split-off energies were typically 5% under the measured ones (in Carrier and Wei, arXiv:cond-mat/0403409), while its gaps are usually too narrow, and its spin splittings have had only one test against measurement (Sakano et al., arXiv:1205.3005)."}, "notes": ["The bands, and so the gap, were made self-consistent with spin–orbit coupling, with no atom moved.", "The crystal has an inversion, which with time reversal keeps every level twofold, so no band's spins are split.", "Coordinates of k are in the reciprocal axes of the conventional cell.", "The remaining notes are on the crystal's structure and ground state.", "Without spin–orbit coupling, the gap in r²SCAN of a halide of Tl or Pb is typically about 10% too narrow."], "structure": {"cell": {"a": 4.2, "c": 22.787}, "sites": [["Cs", "4e", 0, 0, 0.1845], ["Tl", "2a", 0, 0, 0], ["Zn", "4e", 0, 0, 0.4113], ["F", "2b", 0, 0, 0.5], ["F", "4e", 0, 0, 0.3238], ["F", "8g", 0, 0.5, 0.089]], "relaxed_in": "r²SCAN", "starting_structure": "a calculated one from the Alexandria database"}, "values": {"r²SCAN_gap_without_the_coupling_eV": 4.82, "r²SCAN_gap_with_the_coupling_eV": 4.74, "valence_top_at": "zone-boundary point k = (0.5, 0, 0.5)", "conduction_bottom_at": "zone-boundary point k = (0, 0, 1)", "valence_spin_splitting_meV": 0, "valence_spin_splitting_coefficient_α_eV_Å": 0, "conduction_spin_splitting_meV": 0, "conduction_spin_splitting_coefficient_α_eV_Å": 0}, "ground_state": {"method": "r²SCAN", "program": "dft", "energy_above_hull_meV_per_atom": 13, "magnetic_order": "none"}, "notes_on_the_results": {"notes": ["Without the coupling, neither edge is a threefold level that lies clear of the other bands, so no split-off energy is given."]}, "run_times": {"this_property": ["r²SCAN+SOC single point with band energies (12 atoms, 49 k-points, with a search for the band edges over many further k-points): 14 s on 16 vCPUs (Intel Xeon)."]}}